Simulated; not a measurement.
{"formula": "Ca2Mg5Si8O22F2", "space_group": "C2/m", "property": "elastic stiffness", "method": {"name": "r²SCAN, from the stresses under strains of about 1% with the atoms relaxed, at 0 K", "program": "dft", "known_error": "In our tests of r²SCAN on semiconductors and insulators without moments, the bulk modulus was typically 6% from the measured one (167 crystals), and the shear modulus 4%, mostly too high (57)."}, "notes": ["The constants are the independent ones, in Voigt's notation, with x along a and y in the plane of a and b.", "The first three moduli are a polycrystal's, as Hill's means of Reuss's and Voigt's bounds, and they give the sound speeds and the Debye temperature. The hydrostatic bulk modulus is a single crystal's, in the limit of zero pressure. The minimum conductivity is Cahill's estimate of what vibrations alone would carry in the same solid fully disordered, at high temperature, and isn't the crystal's.", "An elastically stable crystal can still have unstable vibrations.", "The remaining notes are on the crystal's structure and ground state.", "The gap in r²SCAN is typically 20 to 30% too narrow, by our tests."], "structure": {"cell": {"a": 9.82, "b": 17.998, "c": 5.268, "beta": 104.65}, "sites": [["Ca", "4g", 0, 0.2779, 0], ["Mg", "2c", 0, 0, 0.5], ["Mg", "4g", 0, 0.0883, 0], ["Mg", "4h", 0, 0.1762, 0.5], ["Si", "8j", 0.2111, 0.3289, 0.6957], ["Si", "8j", 0.218, 0.4163, 0.2029], ["O", "4i", 0.3405, 0, 0.7926], ["O", "8j", 0.1124, 0.0848, 0.718], ["O", "8j", 0.1185, 0.1698, 0.2244], ["O", "8j", 0.1354, 0.2512, 0.7081], ["O", "8j", 0.1527, 0.3647, 0.3989], ["O", "8j", 0.1551, 0.3807, 0.9117], ["F", "4i", 0.1017, 0, 0.2121]], "relaxed_in": "r²SCAN", "starting_structure": "a measured one from the Crystallography Open Database"}, "values": {"bulk_modulus_GPa": 87.6, "shear_modulus_GPa": 60.4, "young_modulus_GPa": 147, "poisson_ratio": 0.22, "elastically_stable": true, "elastic_constants_GPa": {"C11": 120, "C12": 51.7, "C13": 53.8, "C22": 196, "C23": 56.0, "C33": 194, "C44": 79.2, "C55": 71.3, "C66": 48.9, "C15": -14.2, "C25": -7.2, "C35": -39.1, "C46": 2.3}, "density_g_per_cm3": 3.01, "hydrostatic_bulk_modulus_GPa": 82.7, "bulk_modulus_bounds_GPa": [82.7, 92.6], "shear_modulus_bounds_GPa": [57.6, 63.1], "universal_anisotropy_index": 0.6, "bulk_over_shear_modulus": 1.45, "young_moduli_along_x_y_z_GPa": [97.7, 167, 149], "linear_compressibilities_along_x_y_z_per_TPa": [6.06, 2.66, 3.38], "longitudinal_sound_speed_km_per_s": 7.48, "transverse_sound_speed_km_per_s": 4.48, "mean_sound_speed_km_per_s": 4.96, "debye_temperature_K": 653, "minimum_lattice_thermal_conductivity_W_per_m_K": 1.8}, "measured": ["Measured: density 3.018 g/cm³ (fluor-tremolite, 293 K, X-ray).", "Measured: density 3.018 g/cm³ (fluor-tremolite, X-ray)."], "ground_state": {"method": "r²SCAN", "program": "dft", "energy_above_hull_meV_per_atom": 0, "magnetic_order": "none"}, "run_times": {"this_property": ["r²SCAN relaxation in a fixed cell for the elastic constants, 9 runs (39 atoms, 45 k-points): from 15 s (2 steps) to 40 s (5 steps) on 16 vCPUs (AMD EPYC), summing to 4.5 min."]}}